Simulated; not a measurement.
{"formula": "Y2Zr3Ir2", "space_group": "C2/m", "property": "Bader charges", "method": {"name": "r²SCAN, with Bader's analysis of the density", "program": "our DFT code", "known_error": "In our tests on over 100 crystals, our DFT code's and VASP's mean charges of an element differed by 0.01 e in the median, and by about 0.3 e at most, in perchlorates, where our DFT code's match a calculation with all the electrons."}, "notes": ["Sites are numbered by element in the order of the structure's list, and are given only where an element's atoms differ by 0.05 e or more.", "A Bader charge is not an oxidation state: in a salt it's usually smaller, and in an alloy it also counts how the atoms share the space.", "Our own script averages the atoms' charges, and gives any maximum of the density on a bond between two like atoms of a non-metal or metalloid to those atoms.", "Electrons between the atoms, as in an electride, count as an atom's unless the density has a maximum there.", "The values leave out spin–orbit coupling."], "structure": {"cell": {"a": 11.742, "b": 3.71, "c": 8.268, "beta": 116.37}, "sites": [["Y", "4i", 0.3521, 0, 0.1996], ["Zr", "2a", 0, 0, 0], ["Zr", "4i", 0.1218, 0, 0.4406], ["Ir", "4i", 0.3405, 0, 0.7631]], "relaxed_in": "r²SCAN", "starting_structure": "a calculated one from the Alexandria database"}, "values": {"mean_charges_e": {"Y": 1.43, "Zr": 0.82, "Ir": -2.66}, "charges_of_unlike_sites_e": {"Zr1": 0.89, "Zr2": 0.78}, "mean_basin_volumes_Å3": {"Y": 18.0, "Zr": 20.5, "Ir": 31.9}}, "ground_state": {"method": "r²SCAN", "program": "our DFT code", "energy_above_hull_meV_per_atom": 85, "magnetic_order": "none"}, "run_times": {"this_property": ["Our DFT code, r²SCAN single point with Bader charges (7 atoms, 648 k-points): 10 s on 16 vCPUs (AMD EPYC)."]}}